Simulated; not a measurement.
{"formula": "La2Pd3In5", "space_group": "Cmc2_1", "property": "plasma frequency and Fermi velocity", "method": {"name": "r²SCAN", "program": "The DFT code and BoltzTraP2 26.3.1", "known_error": "In our tests on 28 metals, its plasma frequencies missed the measured ones by 13% in the median and were mostly too high, most of all in the magnets Fe and FeSn, at 1.7 and 2.6 times the measured."}, "notes": ["BoltzTraP2 interpolated the bands from 600 irreducible k-points. The sums over the Fermi surface are at 300 K, without spin–orbit coupling. The plasma frequency is Drude's, unscreened. All electrons are taken to have one mean free path λ, which isn't calculated. Correlations that make electrons heavier are left out."], "values": {"plasma_frequency_eV": 2.97, "rms_fermi_velocity_1e5_m_per_s": 3.8, "resistivity_times_mean_free_path_1e-16_ohm_m2": 22.7, "lowest_plasma_frequency_eV": 2.08, "highest_plasma_frequency_eV": 4.0, "resistivity_times_mean_free_path_along_best_axis_1e-16_ohm_m2": 13.2, "resistivity_times_mean_free_path_along_worst_axis_1e-16_ohm_m2": 44.4}, "structure": {"cell": {"a": 4.629, "b": 26.731, "c": 7.411}, "sites": [["La", "4a", 0, 0.0245, 0], ["La", "4a", 0, 0.3255, 0.0782], ["Pd", "4a", 0, 0.1084, 0.7617], ["Pd", "4a", 0, 0.2717, 0.5917], ["Pd", "4a", 0, 0.4517, 0.7858], ["In", "4a", 0, 0.0982, 0.3798], ["In", "4a", 0, 0.2061, 0.8884], ["In", "4a", 0, 0.2095, 0.2883], ["In", "4a", 0, 0.3739, 0.5292], ["In", "4a", 0, 0.4481, 0.168]], "relaxed_in": "r²SCAN", "starting_structure": "a calculated one from the Alexandria database"}, "ground_state": {"method": "r²SCAN", "program": "dft", "energy_above_hull_meV_per_atom": 4, "magnetic_order": "none"}, "notes_on_the_results": {"notes": ["The plasma frequency is 4.00 eV along a, 2.46 along c and 2.08 along b, with a root mean square of 2.97. On their own k-mesh, these sums have 0.54 states per eV and atom at the Fermi level.", "The resistivity times λ is 13.2 × 10⁻¹⁶ Ω m² along a, 29.3 along c and 44.4 along b, with a harmonic mean of 22.7."]}, "run_times": {"this_property": ["r²SCAN single point with band energies, 7 runs (20 atoms, 120 k-points): from 45 s (bands at 43 k-points) to 5.7 min (bands at 320 k-points) on 16 vCPUs, summing to 22 min.", "BoltzTraP2, band interpolation and Boltzmann transport, 4 runs (20 atoms, 11 bands): from 3 s (43 irreducible k-points) to 6 s (600 irreducible k-points) on 4 vCPUs (AMD EPYC), summing to 16 s.", "Together these used 6.0 vCPU-hours."]}}